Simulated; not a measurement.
{"material": "amorphous Dy₀.₉Si₀.₁O₁.₅₅ on 4H-SiC", "family": "amorphous insulators on GaN and silicon carbide", "design": {"channel": "4H-SiC", "host": "Dy", "guest": "Si", "share": 0.1, "nitrogen": 0}, "what": "one cell of amorphous Dy₀.₉Si₀.₁O₁.₅₅", "formula": "Dy36O62Si4", "method": "Quenched from the melt with the learned potential PET-MAD, which also gave the vibrations, and relaxed with its cell in r²SCAN (our DFT code). The gap with vibrations is from one snapshot, so its difference from the gap at rest is noisy. A gap is at Γ. It passes over one filled level for every 20 anions, and up to as many empty ones that are spread over fewer than ten atoms. The optical permittivity is from r²SCAN in VASP.", "check_against_measurements": {"summary": "Barriers for holes were compared with 18 photoemission values from three groups, mostly of simple oxides on GaN. A change of insulator within one group's values was 0.63 eV off, against 1.03 eV for predicting no change, but among the metal oxides alone it was hardly better than predicting no change. Barriers for electrons failed the same check (1.6 eV off, no better than no change), and oxynitrides, the interface's own dipole and the other properties are unchecked.", "properties": {"barrier for holes": {"bar": "missed, with an error in a change of 0.63 eV, where 0.5 was allowed and predicting no change gives 1.03", "least_change_taken_as_resolved": "0.65 eV"}}, "failed": {"barrier for electrons": "an error in a change of 1.63 eV, against a bar of 0.50 and 1.60 for predicting no change"}}, "known_limit": "Against 12 measured cases on GaN and SiC, ten of this method's conduction edges were within about 0.8 eV, as often high as low. MgO's was about 3 eV too low, and that of an oxide of Al and Ti 1.5 eV too high. So a change in the barrier for electrons between insulators was no better than predicting none. Where our DFT code holds a lanthanide's 4f shell in the core, it uses pslibrary's PAW files with an added f projector. That projector was set by agreement with VASP, so a repeat in VASP isn't wholly independent.", "caveats": ["The learned potential treated Dy as Y. DFT has Dy with its 4f shell in the core, so the edges leave out any 4f levels.", "By our own rule, a cell is partly crystallised if its cations' strongest Bragg peak is over half a perfect crystal's. Glassy ones have 0.15 to 0.4 of it, and some lie between.", "The hybrid's gaps of these glasses can miss those of real films by about 2 eV either way. Silica's is 9.9 eV against a measured 8.9 (Afanas'ev and Stesmans, 2000), and MgO's barriers on GaN are 2.3 eV for holes and 0.1 for electrons, against a measured 1.2 and 2.8 (Supardan and colleagues, 2019)."], "quench_ps": 13.8, "partly_crystallised": false, "density_g_cm3": 7.602, "optical_permittivity_zz": 3.674, "gap_ev": {"r2scan": 4.033, "hse06": 5.024, "dielectric_dependent_pbe0": 5.96, "dielectric_dependent_pbe0_with_vibrations": 5.647}, "cations": {"Dy": {"anions_around": 6.222, "median_bond_angstrom": 2.285}, "Si": {"anions_around": 4.0, "median_bond_angstrom": 1.627}}, "largest_force_left_ev_angstrom": 0.049, "structure_from_learned_potential": {"lattice_angstrom": [[11.548, 0.0, 0.0], [0.0, 11.548, 0.0], [0.0, 0.0, 11.548]], "sites_fractional": [["Si", 0.2941, 0.2516, 0.022], ["O", 0.616, 0.0686, 0.0761], ["Dy", 0.6808, 0.6807, 0.2988], ["O", 0.617, 0.8032, 0.1608], ["Dy", 0.5298, 0.7039, 0.809], ["O", 0.2329, 0.1722, 0.9231], ["O", 0.4189, 0.2804, 0.5996], ["O", 0.4485, 0.296, 0.3402], ["O", 0.0794, 0.8091, 0.3475], ["Dy", 0.408, 0.6592, 0.4209], ["Dy", 0.5453, 0.4483, 0.6659], ["Dy", 0.4521, 0.0121, 0.9952], ["O", 0.36, 0.0477, 0.3223], ["O", 0.7477, 0.0766, 0.81], ["Dy", 0.1638, 0.6607, 0.2425], ["O", 0.8483, 0.2649, 0.008], ["O", 0.7526, 0.5369, 0.4021], ["Dy", 0.2329, 0.1594, 0.2557], ["Dy", 0.0584, 0.1838, 0.4959], ["O", 0.8532, 0.8971, 0.0563], ["O", 0.8252, 0.6707, 0.1687], ["O", 0.4567, 0.4989, 0.5093], ["Dy", 0.851, 0.0811, 0.9732], ["Si", 0.3494, 0.8718, 0.6286], ["Dy", 0.5445, 0.2013, 0.2026], ["O", 0.2305, 0.3174, 0.1293], ["Dy", 0.7132, 0.9635, 0.2002], ["Dy", 0.8142, 0.6888, 0.7261], ["O", 0.6793, 0.3302, 0.5544], ["O", 0.5822, 0.6238, 0.9896], ["O", 0.5167, 0.5718, 0.2768], ["O", 0.2303, 0.2385, 0.4276], ["O", 0.4475, 0.0804, 0.8199], ["O", 0.9185, 0.2814, 0.3897], ["Dy", 0.7311, 0.7471, 0.0054], ["Dy", 0.599, 0.4239, 0.3875], ["O", 0.6287, 0.0605, 0.3493], ["Dy", 0.3536, 0.2443, 0.7663], ["Dy", 0.2427, 0.9101, 0.3939], ["Dy", 0.895, 0.9771, 0.6965], ["Dy", 0.2765, 0.3962, 0.5158], ["O", 0.3182, 0.5854, 0.0845], ["Dy", 0.5412, 0.4413, 0.9546], ["O", 0.4945, 0.8394, 0.9404], ["O", 0.6006, 0.334, 0.8096], ["Dy", 0.9974, 0.9471, 0.2266], ["Dy", 0.4385, 0.1408, 0.4728], ["Dy", 0.9174, 0.4408, 0.9506], ["Dy", 0.1597, 0.0375, 0.8076], ["O", 0.6122, 0.0676, 0.5846], ["O", 0.1523, 0.9031, 0.9376], ["O", 0.0354, 0.6025, 0.0954], ["O", 0.3634, 0.3466, 0.9421], ["O", 0.142, 0.0331, 0.1294], ["O", 0.797, 0.8596, 0.3472], ["O", 0.6519, 0.5962, 0.7039], ["O", 0.9826, 0.0716, 0.8399], ["O", 0.7892, 0.8481, 0.595], ["O", 0.8806, 0.4521, 0.1484], ["O", 0.8679, 0.0854, 0.1923], ["O", 0.9873, 0.5798, 0.3144], ["O", 0.2648, 0.526, 0.3533], ["Dy", 0.9263, 0.4755, 0.4644], ["Dy", 0.3703, 0.4464, 0.2086], ["O", 0.0925, 0.4148, 0.9063], ["Dy", 0.1146, 0.7523, 0.6791], ["O", 0.6971, 0.811, 0.8218], ["O", 0.1494, 0.6629, 0.8393], ["Si", 0.928, 0.5778, 0.1841], ["Si", 0.1926, 0.916, 0.069], ["O", 0.037, 0.909, 0.5791], ["O", 0.3781, 0.1632, 0.0962], ["O", 0.3195, 0.7646, 0.287], ["O", 0.5254, 0.3694, 0.1234], ["O", 0.8872, 0.3773, 0.7689], ["O", 0.4376, 0.5363, 0.8143], ["O", 0.2904, 0.7692, 0.5453], ["O", 0.9658, 0.8124, 0.782], ["O", 0.4807, 0.8399, 0.669], ["O", 0.3285, 0.8995, 0.0893], ["Dy", 0.5938, 0.9812, 0.7564], ["Dy", 0.7551, 0.2551, 0.7304], ["O", 0.2509, 0.4118, 0.7181], ["O", 0.0977, 0.053, 0.3561], ["O", 0.5636, 0.7623, 0.4239], ["O", 0.6955, 0.2838, 0.2933], ["Dy", 0.9342, 0.7919, 0.4669], ["O", 0.9604, 0.6418, 0.5818], ["Dy", 0.4437, 0.7353, 0.1048], ["Dy", 0.0241, 0.7469, 0.954], ["Dy", 0.858, 0.2755, 0.2031], ["Dy", 0.6508, 0.908, 0.4806], ["O", 0.1702, 0.179, 0.679], ["O", 0.8793, 0.1447, 0.5927], ["O", 0.3508, 0.9852, 0.5461], ["O", 0.1118, 0.8144, 0.126], ["Dy", 0.2522, 0.5159, 0.8911], ["O", 0.0725, 0.3816, 0.5486], ["O", 0.2551, 0.8845, 0.73], ["Dy", 0.0749, 0.3373, 0.7355], ["Dy", 0.7493, 0.185, 0.4555], ["O", 0.8616, 0.6303, 0.9109]]}, "structure_after_r2scan": {"lattice_angstrom": [[11.219, 0.153, 0.075], [0.153, 11.537, -0.068], [0.075, -0.068, 11.739]], "sites_fractional": [["Si", 0.2906, 0.2591, 0.0227], ["O", 0.6224, 0.0691, 0.0748], ["Dy", 0.6777, 0.6818, 0.3006], ["O", 0.6099, 0.805, 0.1649], ["Dy", 0.5255, 0.7037, 0.8148], ["O", 0.2323, 0.1883, 0.9181], ["O", 0.4205, 0.2793, 0.596], ["O", 0.4492, 0.3007, 0.3319], ["O", 0.0753, 0.8102, 0.344], ["Dy", 0.4014, 0.6547, 0.418], ["Dy", 0.5489, 0.4533, 0.6624], ["Dy", 0.4557, 0.0121, 0.9985], ["O", 0.3593, 0.0443, 0.3178], ["O", 0.7492, 0.074, 0.8043], ["Dy", 0.1611, 0.6634, 0.2374], ["O", 0.8582, 0.2518, 0.021], ["O", 0.753, 0.5414, 0.4077], ["Dy", 0.2323, 0.16, 0.2541], ["Dy", 0.0647, 0.1839, 0.4978], ["O", 0.8502, 0.9144, 0.0723], ["O", 0.8206, 0.6722, 0.1645], ["O", 0.4545, 0.4992, 0.5121], ["Dy", 0.8496, 0.0771, 0.962], ["Si", 0.3548, 0.8695, 0.6223], ["Dy", 0.5517, 0.211, 0.1953], ["O", 0.2217, 0.322, 0.1304], ["Dy", 0.7061, 0.9644, 0.2093], ["Dy", 0.8185, 0.6921, 0.7302], ["O", 0.6807, 0.3273, 0.5444], ["O", 0.585, 0.6223, 0.9874], ["O", 0.5169, 0.568, 0.2789], ["O", 0.2391, 0.2365, 0.427], ["O", 0.4402, 0.0713, 0.8236], ["O", 0.9309, 0.2914, 0.3884], ["Dy", 0.7254, 0.7507, 0.0083], ["Dy", 0.6028, 0.423, 0.389], ["O", 0.6148, 0.0667, 0.357], ["Dy", 0.3841, 0.252, 0.7724], ["Dy", 0.2443, 0.9107, 0.3923], ["Dy", 0.906, 0.9776, 0.6895], ["Dy", 0.2778, 0.3927, 0.5208], ["O", 0.3137, 0.5888, 0.0879], ["Dy", 0.5459, 0.4419, 0.9495], ["O", 0.4923, 0.8356, 0.9488], ["O", 0.578, 0.3192, 0.797], ["Dy", 0.9917, 0.9492, 0.2359], ["Dy", 0.441, 0.1411, 0.4643], ["Dy", 0.9066, 0.4353, 0.9488], ["Dy", 0.1773, 0.0435, 0.809], ["O", 0.6131, 0.0697, 0.5925], ["O", 0.1529, 0.9093, 0.9371], ["O", 0.0377, 0.6049, 0.093], ["O", 0.3669, 0.3543, 0.9507], ["O", 0.1244, 0.0432, 0.1272], ["O", 0.785, 0.8533, 0.3542], ["O", 0.657, 0.5929, 0.7143], ["O", 0.9887, 0.0708, 0.8333], ["O", 0.7858, 0.8494, 0.6], ["O", 0.8799, 0.4516, 0.1445], ["O", 0.8523, 0.088, 0.2602], ["O", 0.9845, 0.5804, 0.3086], ["O", 0.2604, 0.5278, 0.352], ["Dy", 0.932, 0.4758, 0.46], ["Dy", 0.3693, 0.4482, 0.2072], ["O", 0.0844, 0.4175, 0.9038], ["Dy", 0.1194, 0.7501, 0.6757], ["O", 0.6956, 0.8114, 0.8271], ["O", 0.1582, 0.6667, 0.8371], ["Si", 0.9273, 0.5775, 0.1789], ["Si", 0.1841, 0.9255, 0.0684], ["O", 0.0395, 0.8974, 0.5705], ["O", 0.3772, 0.1682, 0.0941], ["O", 0.3206, 0.765, 0.2823], ["O", 0.5319, 0.374, 0.1159], ["O", 0.874, 0.3578, 0.7778], ["O", 0.4373, 0.5353, 0.8137], ["O", 0.2915, 0.7678, 0.5435], ["O", 0.9689, 0.8148, 0.7824], ["O", 0.4877, 0.8342, 0.6667], ["O", 0.3237, 0.9125, 0.0944], ["Dy", 0.5962, 0.9759, 0.7532], ["Dy", 0.747, 0.2405, 0.7086], ["O", 0.2531, 0.4015, 0.7257], ["O", 0.1036, 0.0523, 0.3564], ["O", 0.5552, 0.7622, 0.4252], ["O", 0.7028, 0.289, 0.2874], ["Dy", 0.9309, 0.7842, 0.4665], ["O", 0.9662, 0.6407, 0.5828], ["Dy", 0.4343, 0.7407, 0.1106], ["Dy", 0.0298, 0.747, 0.9516], ["Dy", 0.8745, 0.2743, 0.2058], ["Dy", 0.6417, 0.907, 0.4865], ["O", 0.1579, 0.1661, 0.6682], ["O", 0.8798, 0.141, 0.5835], ["O", 0.3633, 0.9789, 0.538], ["O", 0.1089, 0.82, 0.1233], ["Dy", 0.2489, 0.5126, 0.8917], ["O", 0.0731, 0.3792, 0.5587], ["O", 0.258, 0.8856, 0.7238], ["Dy", 0.0735, 0.3255, 0.7391], ["Dy", 0.7631, 0.1759, 0.4341], ["O", 0.8638, 0.6328, 0.911]]}, "run_times": ["r²SCAN and HSE06 on the channel's crystal in our DFT code (8 atoms): 8 s on 16 vCPUs (Intel Xeon).", "melt, quench and vibrations of the glass with PET-MAD, 6 runs (102 atoms): 1,871 to 2,344 s each on 4 vCPUs (AMD EPYC, Intel Xeon).", "r²SCAN relaxation of the glass in our DFT code, 6 runs (102 atoms): 235 to 372 s each on 16 vCPUs (AMD EPYC, Intel Xeon).", "levels of the glass in our DFT code, once with HSE06 and twice with dielectric-dependent PBE0, 6 runs (102 atoms): 291 to 630 s each on 16 vCPUs (AMD EPYC, Intel Xeon).", "melt and quench of the insulator on the channel with PET-MAD, 10 runs (272 atoms): 1,136 to 2,006 s each on 16 vCPUs (AMD EPYC).", "r²SCAN relaxation of the stack in our DFT code, 10 runs (368 atoms): 207 to 500 s each on 16 vCPUs (Intel Xeon)."]}